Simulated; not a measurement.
{"formula": "Ag3Sc3HfTe8", "space_group": "R-3m", "property": "band gap under pressure", "method": {"name": "r²SCAN+rVV10, from cells of slightly less and more volume with the shape and atoms relaxed, at 0 K", "program": "dft", "known_error": "In our tests of r²SCAN on nine mostly stiff crystals without moments, the gap's dE/d ln V was on average 1.0 eV from the measured one and its dE/dP 7 meV per GPa, though a soft crystal's error per GPa can be many times that."}, "notes": ["The remaining notes are on the crystal's structure and ground state.", "The ground state's two gaps alone don't show whether spin–orbit coupling has inverted the bands.", "r²SCAN+rVV10 puts Cu's and Ag's filled d levels too high, so such a compound's gap is typically 0.6 to 1.1 eV too narrow, and can close.", "With spin–orbit coupling a gap in r²SCAN+rVV10 is usually too narrow, unless the bands are inverted, so it needn't be nearer the real one than the gap without."], "caution": "Some of these results are doubtful; see the notes after them.", "structure": {"cell": {"a": 8.287, "c": 21.078}, "sites": [["Ag", "9d", 0.5, 0, 0.5], ["Sc", "9e", 0.5, 0, 0], ["Hf", "3a", 0, 0, 0], ["Te", "6c", 0, 0, 0.2527], ["Te", "18h", 0.1657, 0.8343, 0.0799]], "relaxed_in": "r²SCAN+rVV10", "starting_structure": "a calculated one from the Alexandria database"}, "values": {"gap_slope_with_pressure_meV_per_GPa": -58.2, "gap_slope_with_log_volume_eV": 2.93, "least_direct_gap_slope_with_log_volume_eV": 2.49, "hydrostatic_bulk_modulus_GPa": 50.3}, "ground_state": {"method": "r²SCAN+rVV10", "program": "dft", "energy_above_hull_meV_per_atom": 61, "band_gap_eV": 0.33, "band_gap_with_spin_orbit_eV": 0.06, "magnetic_order": "none"}, "notes_on_the_results": {"notes": ["With 1% less and more volume (steps of 0.01 in ln V), and the shape and atoms relaxed, the pressure changes by +0.51 and −0.49 GPa, which is a bulk modulus of 50.3 GPa. Each 1% of volume changes a by 0.29% and c by 0.41%.", "The r²SCAN+rVV10 gap changes by −29 meV when squeezed and by +29 meV when stretched, so dE/d ln V is 2.93 eV and dE/dP is −58.2 meV per GPa.", "The least direct gap changes by −25 meV when squeezed and by +25 meV when stretched, so its dE/d ln V is 2.49 eV and its dE/dP is −49.6 meV per GPa.", "Spin–orbit coupling more than halves the gap in r²SCAN+rVV10, so these values, which leave it out, may be far off."]}, "run_times": {"this_property": ["r²SCAN+rVV10 relaxation in a fixed cell, 5 runs (15 atoms, 98 k-points): from 12 s (1 step) to 28 s (4 steps) on 16 vCPUs (Intel Xeon), summing to 91 s.", "r²SCAN+rVV10 single point with band energies, 3 runs (15 atoms, 4×4×4 k-mesh, bands at 13 k-points): 7 to 15 s each on 16 vCPUs, summing to 36 s.", "Together these used 34 vCPU-minutes."]}}